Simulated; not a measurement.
{"formula": "Rb2HfSi2O7", "space_group": "P2_1/m", "property": "band gap", "method": {"name": "HSE06, without phonons or spin–orbit coupling, but for the values that name the coupling", "program": "dft"}, "notes": ["The change that spin–orbit coupling makes to the gap is from HSE06 made self-consistent with it."], "values": {"band_gap_eV": 6.51, "gap_type": "direct", "valence_top_at": "Γ", "conduction_bottom_at": "Γ", "least_direct_gap_eV": 6.51, "band_gap_with_spin_orbit_eV": 6.51, "least_direct_gap_with_spin_orbit_eV": 6.51}, "structure": {"cell": {"a": 7.212, "b": 5.627, "c": 9.031, "beta": 107.71}, "sites": [["Rb", "2e", 0.185, 0.25, 0.0438], ["Rb", "2e", 0.3066, 0.25, 0.4682], ["Hf", "2e", 0.7705, 0.25, 0.2388], ["Si", "2e", 0.5682, 0.25, 0.8256], ["Si", "2e", 0.9054, 0.25, 0.6664], ["O", "2e", 0.691, 0.25, 0.6977], ["O", "2e", 0.7224, 0.25, 0.9979], ["O", "2e", 0.8478, 0.25, 0.4787], ["O", "4f", 0.0172, 0.0112, 0.7453], ["O", "4f", 0.4376, 0.0111, 0.7861]], "relaxed_in": "r²SCAN", "starting_structure": "a guess, made by putting other elements into another crystal's structure, and relaxing or resizing it with learned potentials"}, "ground_state": {"method": "r²SCAN", "program": "dft", "energy_above_hull_meV_per_atom": 0, "band_gap_eV": 5.48, "band_gap_with_spin_orbit_eV": 5.47, "magnetic_order": "none"}, "notes_on_the_results": {"on_the_method": {"known_error": "In our tests on 19 crystals other than halides to which it gave over 6 eV, HSE06 missed the measured gap, mostly an edge of absorption, by 0.65 eV on average, and was usually too narrow."}}, "run_times": {"this_property": ["HSE06 single point with band energies (24 atoms, 18 k-points, bands at 6 k-points): 11 s on 16 vCPUs (AMD EPYC).", "HSE06 single point (24 atoms, 12 k-points): 7 s on 16 vCPUs (AMD EPYC).", "HSE06+SOC single point (24 atoms, 12 k-points): 36 s on 16 vCPUs (AMD EPYC).", "Together these used 14 vCPU-minutes."]}}